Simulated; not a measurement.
{"formula": "BP", "space_group": "F-43m", "property": "a dopant's or impurity's charge states, levels and formation energy", "of": {"defect": "interstitial Fe"}, "series": ["Guests between the atoms in BP (F-43m)", "Fe between the atoms in different crystals"], "results": {"r²SCAN": {"method": {"name": "r²SCAN supercell at one k-point, searched from several starting structures in PBEsol, corrected for its size, and set against HSE06's band edges, with the energies of the states that are stable or nearly so from a larger supercell of 128 atoms at four k-points", "program": "VASP 6.6.1 for the supercells and the alignment of the band edges, and our DFT code for the host's permittivities, gap in HSE06 and competing phases, with our own scripts for the search, the relaxations and the size correction", "known_error": "As it's run here, against 10 measured levels of interstitials (all in Si or Ge), this method was 0.08 eV off on average, or 7% of the gap (18% at worst), where guessing mid-gap is 27% off. Any that it didn't find in the gap (2) count as at its edge. That passed our mark. The tests of the method as it's run here weren't blind: the calculation, and our rules for which values count, were refined after results on those cases had been seen, though nothing was fitted to them. Formation energies were checked only for 8 interstitial 3d metals in Si, and were 0.43 eV (16%) from measured ones on average, and mostly too low.", "formation_energies": "They are VASP's, all lowered by 0.04 eV, which is our DFT code's difference from it on single points at a charge of 0, each with its own elements. That is because VASP's PAW files here are lighter."}, "values": {"host_band_gap_in_HSE06_eV": 1.96, "stable_charges": [1, 0], "transition_levels": [{"charges": "+1/0", "above_valence_band_eV": 0.48, "below_conduction_band_eV": 1.49}], "formation_energy_with_fermi_level_at_valence_band_top_eV": {"+2": 3.4, "+1": 3.09, "0": 3.56, "-1": 5.65, "-2": 8.29}, "formation_energy_with_fermi_level_in_mid_gap_eV": 3.56, "growth_for_these_energies": {"favours_the_defect": "most", "chemical_potentials_from_elements_at_0_K_eV": {"Fe": -0.23}, "in_equilibrium_with": ["solid FeB from the Materials Project", "solid FeP from the Materials Project"]}, "unpaired_electrons": {"+1": 3, "0": 2}, "capture_of_a_carrier": {"check_of_the_relaxation_energy": {"method": "r²SCAN in VASP, on its own structures, corrected for each cell's size", "in_the_first_supercell_at_one_k_point_eV": 0.12, "in_128_atoms_with_four_k_points_eV": 0.1}, "charge_before": 1, "captures": "electron", "zero_phonon_line_eV": 1.49, "relaxation_energy_eV": 0.12, "mean_phonon_energy_meV": 59, "huang_rhys_factor": 2.0, "classical_barrier_to_nonradiative_capture_eV": 4.01, "emission_peak_if_radiative_eV": 1.37, "emission_width_at_300_K_eV": 0.22}}, "bader_charges": {"method": "Bader's partition of r²SCAN's density in our DFT code, on VASP's structures and spins, in units of e. They are usually much smaller than formal charges.", "by_the_cell's_charge": {"+1": {"guest": 0.56, "nearest_neighbours": [{"element": "B", "count": 4, "mean_charge": 0.36, "in_the_perfect_crystal": 0.67}, {"element": "P", "count": 6, "mean_charge": -0.69, "in_the_perfect_crystal": -0.67}]}, "0": {"guest": 0.41, "nearest_neighbours": [{"element": "B", "count": 4, "mean_charge": 0.44, "in_the_perfect_crystal": 0.67}, {"element": "P", "count": 6, "mean_charge": -0.68, "in_the_perfect_crystal": -0.67}]}}}, "second_code": {"method": "Our DFT code repeated the stable states in r²SCAN as single points on VASP's structures and spins, with its own PAW files and its own energies of the elements. It then searched each for a lower electronic state, with the spin free and the atoms held. The structures, the band edges, any change in a larger supercell and any hydrogen-like estimate are taken from the first calculation, so those aren't checked.", "levels_above_valence_band": {"(+1/0)": {"VASP_eV": 0.48, "dft_eV": 0.46, "difference_as_percent_of_the_gap": -0.8}}, "formation_energy_from_the_elements_in_mid_gap": {"VASP_eV": 3.37, "dft_eV": 3.33, "difference_as_percent": -1.3}, "search_by_charge": {"+1": "It found no state more than 0.05 eV lower.", "0": "It found no state more than 0.05 eV lower."}}}, "HSE06": {"method": {"name": "HSE06 supercell at one k-point, with the atoms relaxed from where r²SCAN left them after a search in PBEsol, and corrected for its size, with r²SCAN's changes of energy in a larger supercell of 128 atoms at four k-points", "program": "Our DFT code, after the semilocal runs in VASP 6.6.1, with our own scripts for the search, the relaxations and the size correction", "known_error": "As it's run here, against 9 measured levels of interstitials (all in Si or Ge), this method was 0.13 eV off on average, or 12% of the gap (28% at worst), where guessing mid-gap is 26% off. Any that it didn't find in the gap (2) count as at its edge. That missed our pass mark, since it lacked over a fifth of the levels. It gave no value for 1 more. The tests of the method as it's run here weren't blind: the calculation, and our rules for which values count, were refined after results on those cases had been seen, though nothing was fitted to them."}, "values": {"host_band_gap_eV": 1.96, "stable_charges": [1, 0], "transition_levels": [{"charges": "+1/0", "above_valence_band_eV": 0.61, "below_conduction_band_eV": 1.35}]}}, "DD-RSH-CAM": {"method": {"name": "DD-RSH-CAM supercell at one k-point, with the atoms relaxed from where r²SCAN left them after a search in PBEsol, and corrected for its size, with r²SCAN's changes of energy in a larger supercell of 128 atoms at four k-points", "program": "Our DFT code, after the semilocal runs in VASP 6.6.1, with our own scripts for the search, the relaxations and the size correction", "known_error": "As it's run here, against 9 measured levels of interstitials (all in Si or Ge), this method was 0.23 eV off on average, or 20% of the gap (54% at worst), and mostly too high, where guessing mid-gap is 26% off. Any that it didn't find in the gap (2) count as at its edge. That missed our pass mark, since it lacked over a fifth of the levels. It gave no value for 1 more. The tests of the method as it's run here weren't blind: the calculation, and our rules for which values count, were refined after results on those cases had been seen, though nothing was fitted to them."}, "values": {"host_band_gap_eV": 1.95, "stable_charges": [2, 1, 0], "transition_levels": [{"charges": "+2/+1", "above_valence_band_eV": 0.02, "below_conduction_band_eV": 1.93}, {"charges": "+1/0", "above_valence_band_eV": 1.14, "below_conduction_band_eV": 0.81}], "capture_of_a_carrier": {"charge_before": 0, "captures": "hole", "zero_phonon_line_eV": 1.14, "relaxation_energy_eV": 0.11, "mean_phonon_energy_meV": 65, "huang_rhys_factor": 1.6, "classical_barrier_to_nonradiative_capture_eV": 2.56, "emission_peak_if_radiative_eV": 1.04, "emission_width_at_300_K_eV": 0.21}}}}, "formation_energy_from_the_elements_in_mid_gap": {"about": "The guest comes from its element at 0 K, and any atom that it replaces returns to its own, so no compound limits their chemical potentials. The Fermi level is in the middle of HSE06's gap, and each method has its own lowest charge there. The elements have r²SCAN's structures and magnetic orders in each method, but for weak moments and moves worth under 0.05 eV, and any change that r²SCAN found in a larger supercell is added in each. Unless it's noted otherwise, the r²SCAN and rev-vdW-DF2 values are VASP's, shifted by our DFT code's difference from it on single points in r²SCAN. The HSE06 value comes from the same code and supercells as its levels, with no dispersion forces. The rev-vdW-DF2 value comes from single points in VASP on r²SCAN's structures and spins, at each charge within 0.5 eV of the lowest in r²SCAN. HSE06's and rev-vdW-DF2's formation energies haven't been checked against measurements. HSE06's value rests on elemental Fe, and a hybrid is poorly suited to a magnetic metal.", "r²SCAN": {"program": "VASP, shifted towards our DFT code", "charge": 0, "energy_eV": 3.33}, "HSE06": {"program": "our DFT code", "charge": 0, "energy_eV": 3.45, "by_charge_with_fermi_level_at_valence_band_top_eV": {"+1": 2.84, "0": 3.45}}, "rev-vdW-DF2": {"program": "VASP, shifted towards our DFT code", "charge": 0, "energy_eV": 3.14}, "agreement": {"on_the_sign": "they agree", "spread_eV": 0.31, "spread_as_percent_of_the_mean_size": 9}}, "explaining_quantities": {"about": "These are for the first supercell, and the charges that came out stable, except those whose energy is only an estimate. Each functional relaxes from the last one's structure, and stops once it's predicted to gain under 8 meV more (16 in r²SCAN, after its first step), so distances may be a few hundredths of an Å off its own minimum, or still the last one's. One k-point can split bonds that should be equal, by as much as 6% for a soft centre in a narrow gap, and so a splitting of that size doesn't show a real distortion. A guest's move off its site may be false too. Orbitals are Kohn–Sham ones at the supercell's one k-point, which misses the band edges, and count from that functional's own valence-band top with no correction for the cell's charge, so they aren't transition levels. The nearest atoms needn't all be bonded.", "host_band_edges_on_r²SCAN's_structure_with_the_mean_potentials_aligned": {"r²SCAN": {"valence_band_top_eV": 0.0, "conduction_band_bottom_eV": 1.44}, "HSE06": {"valence_band_top_eV": -0.38, "conduction_band_bottom_eV": 1.58}}, "host_static_permittivity_in_r²SCAN_principal_values": [8.8, 8.8, 8.8], "r²SCAN": {"moments_and_shares": "within VASP's atomic spheres", "by_charge": {"+1": {"nearest_atoms_Å": {"B": [2.03, 2.03, 2.04, 2.04], "P": [2.3, 2.35, 2.35, 2.36, 2.36, 2.39]}, "largest_move_of_a_host_atom_Å": 0.1, "the_cell's_moment_μB": 3, "moment_on_the_guest_μB": 2.13, "highest_filled_orbital": {"eV": -0.11, "percent_on_the_guest": 57}, "lowest_empty_orbital": {"eV": 0.5, "percent_on_the_guest": 54}}, "0": {"no_atom_moved_in_this_functional": true, "nearest_atoms_Å": {"B": [2.03, 2.02, 2.05, 2.06], "P": [2.31, 2.32, 2.33, 2.33, 2.33, 2.34]}, "largest_move_of_a_host_atom_Å": 0.08, "the_cell's_moment_μB": 2, "moment_on_the_guest_μB": 1.61, "highest_filled_orbital": {"eV": 0.24, "percent_on_the_guest": 52}, "lowest_empty_orbital": {"eV": 1.72, "percent_on_the_guest": 60}}}}, "HSE06": {"moments_and_shares": "Hirshfeld's and Voronoi's, in our DFT code", "by_charge": {"+1": {"nearest_atoms_Å": {"B": [2.03, 2.03, 2.06, 2.06], "P": [2.31, 2.36, 2.36, 2.36, 2.36, 2.39]}, "largest_move_of_a_host_atom_Å": 0.11, "the_cell's_moment_μB": 3, "moment_on_the_guest_μB": 2.32, "highest_filled_orbital": {"eV": -0.29, "percent_on_the_guest": 35}, "lowest_empty_orbital": {"eV": 1.49, "percent_on_the_guest": 35}}, "0": {"nearest_atoms_Å": {"B": [2.01, 2.01, 2.04, 2.05], "P": [2.32, 2.34, 2.34, 2.34, 2.34, 2.36]}, "largest_move_of_a_host_atom_Å": 0.08, "the_cell's_moment_μB": 2, "moment_on_the_guest_μB": 1.75, "highest_filled_orbital": {"eV": 0.27, "percent_on_the_guest": 36}, "lowest_empty_orbital": {"eV": 2.53, "percent_on_the_guest": 8}}}}, "DD-RSH-CAM": {"moments_and_shares": "Hirshfeld's and Voronoi's, in our DFT code", "by_charge": {"+2": {"nearest_atoms_Å": {"B": [2.06, 2.06, 2.06, 2.06], "P": [2.35, 2.38, 2.38, 2.38, 2.38, 2.42]}, "largest_move_of_a_host_atom_Å": 0.12, "the_cell's_moment_μB": 4, "moment_on_the_guest_μB": 3.17, "highest_filled_orbital": {"eV": -0.46, "percent_on_the_guest": 1}, "lowest_empty_orbital": {"eV": 1.32, "percent_on_the_guest": 30}}, "+1": {"nearest_atoms_Å": {"B": [2.03, 2.03, 2.07, 2.07], "P": [2.32, 2.37, 2.37, 2.37, 2.37, 2.4]}, "largest_move_of_a_host_atom_Å": 0.11, "the_cell's_moment_μB": 3, "moment_on_the_guest_μB": 2.7, "highest_filled_orbital": {"eV": -0.11, "percent_on_the_guest": 36}, "lowest_empty_orbital": {"eV": 2.0, "percent_on_the_guest": 22}}, "0": {"nearest_atoms_Å": {"B": [2.02, 2.02, 2.05, 2.05], "P": [2.33, 2.35, 2.35, 2.35, 2.35, 2.37]}, "largest_move_of_a_host_atom_Å": 0.08, "the_cell's_moment_μB": 2, "moment_on_the_guest_μB": 2.37, "highest_filled_orbital": {"eV": 0.6, "percent_on_the_guest": 35}, "lowest_empty_orbital": {"eV": 2.55, "percent_on_the_guest": 2}}}}}, "structure": {"host": {"relaxed_in": "r²SCAN", "relaxed_by": "our DFT code", "cell": {"a": 4.536}, "sites": [["B", "4a", 0, 0, 0], ["P", "4c", 0.25, 0.25, 0.25]], "starting_structure": "a measured one from the Crystallography Open Database"}, "defect_in_r²SCAN": {"supercell_vectors_Å": [[-6.804, 0.0, 6.804], [0.0, 6.804, 6.804], [-6.804, 6.804, 0.0]], "the_16_nearest_atoms_from_the_guest_by_charge_Å": {"+1": [["B", -1.15, 1.15, -1.2], ["B", 1.16, -1.15, -1.2], ["B", -1.2, -1.2, 1.13], ["B", 1.2, 1.2, 1.13], ["P", 0.0, 0.0, 2.3], ["P", -2.35, -0.02, -0.03], ["P", 2.35, 0.02, -0.02], ["P", -0.02, -2.36, -0.02], ["P", 0.02, 2.36, -0.02], ["P", 0.0, 0.0, -2.39], ["B", 1.14, -1.14, 3.37], ["B", -1.14, 1.14, 3.37], ["B", -3.42, 1.15, 1.12], ["B", 3.42, -1.15, 1.12], ["B", 1.15, -3.42, 1.11], ["B", -1.15, 3.42, 1.12]], "0": [["B", -1.18, 1.18, -1.15], ["B", 1.17, -1.18, -1.15], ["B", 1.17, 1.17, 1.2], ["B", -1.17, -1.18, 1.21], ["P", 0.0, 0.0, -2.31], ["P", 2.32, 0.0, 0.01], ["P", 0.0, 2.33, 0.01], ["P", -2.33, 0.0, 0.01], ["P", 0.0, -2.33, 0.01], ["P", 0.0, -0.01, 2.34], ["B", 1.14, 1.14, -3.39], ["B", -1.14, -1.14, -3.39], ["B", 3.4, 1.14, -1.12], ["B", 1.14, 3.41, -1.12], ["B", -3.41, -1.15, -1.12], ["B", -1.15, -3.41, -1.12]]}}}, "notes": {"on all the methods": ["Charges from +4 to −2 were calculated, in a supercell of 54 atoms whose images lie 9.6 Å apart. There, at one mean-value k-point, away from Γ, VASP relaxed 74 defect structures with PBEsol, and then, with r²SCAN, the best at each charge that the defect held. A relaxation stops, often at its first step in the second functional, once it is predicted to gain under 4 meV more in the first or 8 meV in the second (16 after its first step), and that gain is counted. One that runs out of steps may have up to 50 meV left. The size correction (after Kumagai and Oba) uses a static permittivity of 8.8. Of the structures in PBEsol, 40 began from random places, at charges of +2, +1, 0 and −1. Where PBEsol left other forms near the best there, the lowest few were relaxed in r²SCAN too. That stage found no clearly lower state that is counted.", "Only its likeliest places and some random ones were calculated, so a lower one may have been missed.", "A guest that takes a host atom's site, and leaves that atom between the others, can count as this defect too, but the search often misses such forms. The values aren't compared with those of the two as separate defects, which may cost less.", "Only the nearest neighbours are listed, so longer bonds may be left out.", "Every value leaves out spin–orbit coupling, which in r²SCAN hardly changes the host's gap.", "The host was relaxed with its symmetry kept. On a coarser k-mesh that both codes took, VASP's gap with the supercell's PAW files differs from our DFT code's in HSE06 by −0.009 eV (−0.5%), and in DD-RSH-CAM by +0.012 eV (+0.6%).", "DD-RSH-CAM's share of exact exchange comes from the electronic permittivity in r²SCAN, and wasn't made self-consistent. Fitted to the screening in the random-phase approximation on r²SCAN's bands, its inverse range is 1.42 Å⁻¹.", "The search can still miss a lower structure. In 91 settled defects of a random sample, twelve further random starting structures at each charge that they held lowered the least energy at some Fermi level by over 0.1 eV in 11, in r²SCAN's first supercell. The median of those falls was 0.4 eV (17% of the gap), and the largest 1.9 eV. Counting unstable charges too, 27 of 424 states fell by over 0.1 eV. This record's values include no such further random structures.", "To scale any error here, 0.1 eV is 5.1% of this crystal's gap in HSE06. The tests and other runs of ours that the methods' notes cite mostly used earlier builds of the programs."], "on r²SCAN": ["Aligned by the mean electrostatic potential, HSE06's valence-band top lies 0.38 eV below r²SCAN's, and its conduction-band bottom 0.14 eV above r²SCAN's, whose gap is 1.44 eV with the supercell's settings. Unless it is said below, a deep level stays put while those edges move, so its depth changes by that edge's shift.", "With r²SCAN, VASP also relaxed the states that are stable or nearly so in a larger supercell, of 128 atoms whose images lie 12.8 Å apart, and corrected them likewise. That changed their energies by 0.00 eV at +1, −0.07 eV at 0 and −0.15 eV at −1. In that cell they and the perfect crystal were last relaxed with four k-points in place of one, which by itself changed their energies by up to 0.05 eV. The results include those changes, while the structures and the relaxation that follows a capture are the first cell's. Any other charge takes the change of the nearest one that was repeated. Counting from the valence-band top, the first cell alone gave (+1/0) at 0.54 eV.", "No negative state was found to be stable in the gap (though the crossing (0/−1) lies only 0.13 eV inside the conduction band).", "At a charge of +1, with three unpaired electrons and 80% of the atoms' spin on one Fe, it has 4 B at 2.04 Å and 6 P at 2.30 to 2.39 Å. At a charge of 0, with two unpaired electrons and 78% of the atoms' spin on one Fe, it has 4 B at 2.02 to 2.06 Å and 6 P at 2.31 to 2.34 Å.", "From its element at 0 K, whatever else that would form, it costs 0.23 eV less.", "At a charge of +1 the defect can capture an electron from the conduction-band bottom, which frees 1.49 eV. The atoms then move, by 0.7 amu^½ Å in mass-weighted distance, and give 0.12 eV to phonons, so the emission peaks at 1.37 eV. By the forces that set off that motion, the phonons' mean energy is 59 meV, and so the Huang–Rhys factor is 2.0. That makes the band 0.20 eV wide at half its height in the cold, and 0.22 eV at 300 K. The two states' parabolas cross 4.0 eV up, which is the classical barrier to capture without light. Any error in HSE06's gap passes into these energies. Stiff modes rule the phonons' mean energy, so the Huang–Rhys factor is a lower bound. This isn't the light of a transition within Fe's own d or f shells, which wasn't calculated. In our tests of an earlier version of this method in GaN, emission peaks were 0.15 to 0.9 eV too low, or 4 to 26% of its gap.", "Where Fe has a partly filled d or f shell, its levels are less sure, since r²SCAN misplaces such a shell.", "With the Fermi level at the valence-band top, the formation energy is 6.46 eV at a charge of +4 and 4.88 eV at +3. By these runs those charges are never stable, and in a larger cell the defect may not keep them.", "The chemical potentials rest on energies at 0 K in r²SCAN, by our DFT code, of the elements, the host and any competing phases, each relaxed within its symmetry and searched for lower magnetic states in small cells. Those phases were picked from lists of known and predicted crystals by earlier calculations and learned potentials' estimates, so one may have been missed. Unmeasured cells that seem to be only the host with a little of the guest weren't counted."], "on HSE06": ["Our DFT code then relaxed the perfect cell and ten of the defect's structures in HSE06, on the same lattice. The perfect cell's atoms hardly moved. The valence-band top is the perfect cell's highest level, moved by HSE06's step from its k-point to the true top, and the gap of 2.0 eV is HSE06's by our DFT code.", "At each structure's end our DFT code searched for a lower electronic state, with the net spin free. The atoms were held in that search, so it can miss a state that is lower only once they have moved. At a charge of +3 it found a state 0.08 eV lower, with a net moment of 3.0 μB, which isn't counted, since a carrier is in a band or a wide orbital there, which gains too much by exchange with itself in so small a cell.", "With r²SCAN, VASP also relaxed the states that are stable or nearly so in a larger supercell, of 128 atoms whose images lie 12.8 Å apart, and corrected them likewise. That changed their energies by 0.00 eV at +1, −0.07 eV at 0 and −0.15 eV at −1. In that cell they and the perfect crystal were last relaxed with four k-points in place of one, which by itself changed their energies by up to 0.05 eV. HSE06 wasn't run in that cell, and its energies at those charges are given the same changes. Any other charge takes the change of the nearest one that was repeated.", "No negative state was found to be stable in the gap (though the crossing (0/−1) lies only 0.39 eV inside the conduction band).", "Counting from the valence-band top, the study from r²SCAN's energies, in the same gap, has (+1/0) at 0.48 eV.", "At a charge of +1, with three unpaired electrons and 77% of the atoms' spin on one Fe, it has 4 B at 2.03 to 2.06 Å and 6 P at 2.31 to 2.39 Å. At a charge of 0, with two unpaired electrons and 85% of the atoms' spin on one Fe, it has 4 B at 2.01 to 2.05 Å and 6 P at 2.32 to 2.36 Å.", "In HSE06 some of the charge is in a band at a charge of +4, so that state is left out.", "The defect's own relaxation in HSE06 gained 0.01 eV at +3, 0.01 eV at +2, 0.01 eV at +1, 0.01 eV at 0, 0.01 eV at −1 and 0.01 eV at −2.", "By the forces that set off that motion, the phonons' mean energy is 59 meV, and so the Huang–Rhys factor is 1.9. That makes the band 0.19 eV wide at half its height in the cold, and 0.21 eV at 300 K. The two states' parabolas cross 3.5 eV up, which is the classical barrier to capture without light. Any error in HSE06's gap passes into these energies. Stiff modes rule the phonons' mean energy, so the Huang–Rhys factor is a lower bound. This isn't the light of a transition within Fe's own d or f shells, which wasn't calculated. This hybrid's light, as it's calculated here, wasn't checked against measurement.", "Where Fe has a partly filled d or f shell, its levels are less sure, since its starting structures and spins come from semilocal functionals, and a hybrid too can misplace such a shell."], "on DD-RSH-CAM": ["Our DFT code then relaxed the perfect cell and ten of the defect's structures in DD-RSH-CAM, on the same lattice. The perfect cell's atoms hardly moved. The valence-band top is the perfect cell's highest level, moved by DD-RSH-CAM's step from its k-point to the true top, and the gap of 2.0 eV is DD-RSH-CAM's by our DFT code. DD-RSH-CAM's share of exact exchange falls from 100% at short range to 11% at long range, which is the inverse of the crystal's electronic permittivity, and is half way between at 0.3 Å.", "At each structure's end our DFT code searched for a lower electronic state, with the net spin free. The atoms were held in that search, so it can miss a state that is lower only once they have moved. At a charge of −2 it found a state 0.80 eV lower, with a net moment of 2.0 μB, which isn't counted, since a carrier is in a band or a wide orbital there, which gains too much by exchange with itself in so small a cell.", "With r²SCAN, VASP also relaxed the states that are stable or nearly so in a larger supercell, of 128 atoms whose images lie 12.8 Å apart, and corrected them likewise. That changed their energies by 0.00 eV at +1, −0.07 eV at 0 and −0.15 eV at −1. In that cell they and the perfect crystal were last relaxed with four k-points in place of one, which by itself changed their energies by up to 0.05 eV. DD-RSH-CAM wasn't run in that cell, and its energies at those charges are given the same changes. Any other charge takes the change of the nearest one that was repeated.", "As the Fermi level rises through the gap, the defect's charge goes from +2 to +1, then 0. (+2/+1) lies 0.02 eV above the valence-band top and 1.93 eV below the conduction-band bottom. (+1/0) lies 1.14 eV above the valence-band top and 0.81 eV below the conduction-band bottom. No negative state was found to be stable in the gap.", "Counting from the valence-band top, the study from r²SCAN's energies, in HSE06's gap of 2.0 eV, has (+1/0) at 0.48 eV. That puts (+1/0) 1.49 eV below HSE06's conduction-band bottom.", "At a charge of +2, with four unpaired electrons and 79% of the atoms' spin on one Fe, it has 4 B at 2.06 Å and 6 P at 2.35 to 2.42 Å. At a charge of +1, with three unpaired electrons and 89% of the atoms' spin on one Fe, it has 4 B at 2.03 to 2.07 Å and 6 P at 2.32 to 2.40 Å. At a charge of 0, with two unpaired electrons and 82% of the atoms' spin on one Fe, it has 4 B at 2.02 to 2.05 Å and 6 P at 2.33 to 2.37 Å.", "In DD-RSH-CAM some of the charge is in a band at a charge of +4 and −1, so those are left out.", "The defect's own relaxation in DD-RSH-CAM gained 0.04 eV at +3, 0.05 eV at +2, 0.03 eV at +1, 0.04 eV at 0 and 0.02 eV at −2.", "At a charge of 0 the defect can capture a hole from the valence-band top, which frees 1.14 eV. The atoms then move, by 0.6 amu^½ Å in mass-weighted distance, and give 0.11 eV to phonons, so the emission peaks at 1.04 eV. By the forces that set off that motion, the phonons' mean energy is 65 meV, and so the Huang–Rhys factor is 1.6. That makes the band 0.19 eV wide at half its height in the cold, and 0.21 eV at 300 K. The two states' parabolas cross 2.6 eV up, which is the classical barrier to capture without light. Any error in DD-RSH-CAM's gap passes into these energies. Stiff modes rule the phonons' mean energy, so the Huang–Rhys factor is a lower bound. This isn't the light of a transition within Fe's own d or f shells, which wasn't calculated. This hybrid's light, as it's calculated here, wasn't checked against measurement. This capture's relaxation rests on one k-point in the first supercell, and has no usable check on more. ", "Where Fe has a partly filled d or f shell, its levels are less sure, since its starting structures and spins come from semilocal functionals, and a hybrid too can misplace such a shell. That near the valence-band top, and at so high a charge, (+2/+1) may not lie in the gap at all, given the error of the correction for the cell's size."]}, "run_times": ["HSE06 single point, with a search for lower states, in our DFT code, 2 runs (54 to 55 atoms): 63 to 130 s each on 8 vCPUs (AMD EPYC).", "HSE06 relaxation, with a search for lower states, in our DFT code, 11 runs (54 to 55 atoms): 27 to 5,875 s each on 8 vCPUs (AMD EPYC, Intel Xeon).", "HSE06 band edges of the host in our DFT code (2 atoms): 10 s on 16 vCPUs (Intel Xeon).", "DD-RSH-CAM single point, with a search for lower states, in our DFT code, 2 runs (54 to 55 atoms): 59 to 818 s each on 8 vCPUs (AMD EPYC).", "DD-RSH-CAM relaxation, with a search for lower states, in our DFT code, 11 runs (54 to 55 atoms): 34 to 7,412 s each on 8 vCPUs (AMD EPYC, Intel Xeon).", "DD-RSH-CAM band edges of the host in our DFT code (2 atoms): 12 s on 16 vCPUs (Intel Xeon).", "HSE06 single point of a reference in our DFT code (1 atoms): 43 s on 8 vCPUs (AMD EPYC).", "r²SCAN single point, with a search for lower states, in our DFT code, 3 runs (54 to 55 atoms): 19 to 151 s each on 8 vCPUs (AMD EPYC, Intel Xeon).", "r²SCAN single point of a reference in our DFT code (1 atoms): 4 s on 8 vCPUs (AMD EPYC)."]}